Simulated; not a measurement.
{"formula": "CsKSnTeSe2", "space_group": "P-1", "property": "relaxed structure and formation energy", "method": {"name": "r²SCAN+rVV10", "program": "dft"}, "notes": ["A learned potential took the relaxation's first steps, and DFT finished it. No distortion of lower symmetry was looked for, except any that an order of spins or orbitals brings, so the crystal may be unstable against one.", "The values with spin–orbit coupling rest on a further run, with no atom moved. All the others leave it out.", "The hull is built from a list of measured and predicted phases of these elements, in the same method. Most of those were relaxed by a learned potential and then loosely by DFT, which in a few left the potential's cell as it was.", "A label such as Se1 counts that element's sites, in the structure's order.", "Our list of phases has no other structure of this formula, so none was compared.", "The gap in r²SCAN+rVV10 is typically 20 to 30% too narrow, by our tests."], "values": {"formation_energy_eV_per_atom": -0.99, "energy_above_hull_meV_per_atom": 20, "cohesive_energy_eV_per_atom": 3.17, "band_gap_eV": 1.61, "gap_is_direct": false, "least_direct_gap_eV": 1.83, "density_g_per_cm3": 4.17, "volume_Å3_per_atom": 38.24, "magnetic_order": "none", "formation_energy_with_spin_orbit_eV_per_atom": -0.988, "band_gap_with_spin_orbit_eV": 1.54, "least_direct_gap_with_spin_orbit_eV": 1.78, "dimensions_of_bonding": 3, "is_polar": false, "nearest_neighbours_Å": {"Sn–Se": 2.48, "Sn–Te": 2.81, "K–Se": 3.28, "Cs–Se": 3.58}, "neighbours": {"Cs": "5 Se at 3.58 to 3.87 Å and 2 Te at 3.92 and 4.27 Å [1 more Te at 4.44 Å]", "K": "4 Se (1 at 3.28, 2 at 3.30 and 1 at 3.36 Å), 2 Te at 3.55 and 4.21 Å and 1 Sn at 3.80 Å [1 more Se at 4.23 Å]", "Sn": "2 Se at 2.48 Å (118° apart) and 2 Te at 2.81 and 2.86 Å [SnSe₂Te₂ tetrahedron, angles 93 to 118°]", "Te": "2 Sn at 2.81 and 2.86 Å (87° apart), 2 K at 3.55 and 4.21 Å and 2 Cs at 3.92 and 4.27 Å", "Se1": "1 Sn at 2.48 Å, 2 K at 3.30 and 3.36 Å and 2 Cs at 3.58 and 3.65 Å", "Se2": "1 Sn at 2.48 Å, 2 K at 3.28 and 3.30 Å and 3 Cs (1 at 3.66, 1 at 3.72 and 1 at 3.87 Å)"}, "shortest_distances_of_other_pairs_Å": {"Sn–Sn": 3.9}, "lowest_mixture_of_other_formulas": [{"formula": "Cs2SnSe3", "space_group": "C2/m", "share_of_atoms": 0.5, "formation_energy_eV_per_atom": -1.111, "structure_is_from": "the Materials Project"}, {"formula": "K2SnTe3", "space_group": "Cmce", "share_of_atoms": 0.333, "formation_energy_eV_per_atom": -0.839, "structure_is_from": "the Materials Project"}, {"formula": "K2SnSe3", "space_group": "Cmce", "share_of_atoms": 0.167, "formation_energy_eV_per_atom": -1.053, "structure_is_by_analogy": true}], "energy_above_that_mixture_meV_per_atom": 20}, "structure": {"cell": {"a": 7.477, "b": 7.945, "c": 8.833, "alpha": 75.86, "beta": 74.23, "gamma": 66.93}, "sites": [["Cs", "2i", 0.1483, 0.4889, 0.1927], ["K", "2i", 0.4396, 0.7856, 0.3912], ["Sn", "2i", 0.1502, 0.9261, 0.7943], ["Te", "2i", 0.2411, 0.0287, 0.045], ["Se", "2i", 0.1598, 0.1618, 0.5526], ["Se", "2i", 0.3397, 0.5963, 0.7663]], "relaxed_in": "r²SCAN+rVV10", "before_relaxation": {"source": "a calculated one from the Open Quantum Materials Database", "space_group": "P-1", "cell": {"a": 7.591, "b": 8.161, "c": 9.239, "alpha": 75.8, "beta": 72.88, "gamma": 65.89}, "sites": [["Cs", "2i", 0.1605, 0.477, 0.1881], ["K", "2i", 0.4212, 0.7892, 0.3997], ["Sn", "2i", 0.1495, 0.9296, 0.7987], ["Te", "2i", 0.2491, 0.0133, 0.0436], ["Se", "2i", 0.1625, 0.1652, 0.5675], ["Se", "2i", 0.332, 0.601, 0.7658]]}}, "notes_on_the_results": {"notes": ["Through its 2 Te and 2 Se, Sn shares an edge with 1 Sn. That count leaves out Cs and K.", "The formation energy is relative to bcc Cs, bcc K, grey Sn, trigonal Te and trigonal Se.", "No moments survive from a start with parallel spins.", "The band gap is indirect, from Γ to a point near k = (0.23, 0.54, −0.01). The least direct gap lies at a point near k = (0.11, 0.38, 0.04). Here k is in the reciprocal axes of the conventional cell."], "on_the_method": {"known_error": "On compounds with a large volume per atom in our tests, it missed measured formation enthalpies by 0.06 eV per atom and volumes by 1.7% on average. Its competing phases and elements may have used any of our builds. Put on one zero, their energies agreed within 0.13 meV per atom in nine of ten, but about one magnetic run in fifty ended in another state."}}, "run_times": {"relaxation_and_ground_state": ["The learned potential PET-MAD, first guess at the structure, which DFT may not use (12 atoms): 11 s on 4 vCPUs (AMD EPYC).", "r²SCAN+rVV10 single point (12 atoms, 3×3×3 k-mesh, spin-polarised): 16 s on 16 vCPUs (Intel Xeon).", "r²SCAN+rVV10 single point (12 atoms, 18 k-points): 26 s on 4 vCPUs (Intel Xeon).", "r²SCAN+rVV10 relaxation, 2 runs (12 atoms): 22 s (3×3×3 k-mesh, 11 steps) and 41 s (100 k-points, 5 steps) on 16 vCPUs (Intel Xeon).", "r²SCAN+rVV10 single point with band energies, 4 runs (12 atoms, 3×3×3 k-mesh): from 11 s (bands at 15 k-points) to 24 s (bands at 93 k-points) on 16 vCPUs (Intel Xeon), summing to 70 s.", "r²SCAN+rVV10+SOC single point with band energies (12 atoms, 18 k-points, bands at 16 k-points): 23 s on 16 vCPUs (Intel Xeon).", "Together these used 48 vCPU-minutes."]}}